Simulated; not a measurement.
{"material": "amorphous La₇₂Al₁₅Hf₁₃ oxynitride with 41% N", "family": "amorphous high-κ oxides", "design": {"base": "La", "second": "Hf", "second_percent": 13, "third": "Al", "third_percent": 15, "fourth": null, "fourth_percent": 0, "nitrogen": 41}, "nominal_atomic_percent": {"Al": 6.53, "Hf": 5.66, "La": 31.32, "N": 23.16, "O": 33.33}, "method": "The learned potential PET-MAD-S 1.6 cooled 6 melts of about 100 atoms (starting temperature 3700 to 4300 K) at 82 to 94 K/ps, with its pressure corrected to DFT's, to 45% of their starting temperature, and then to 300 K in a few ps. r²SCAN+rVV10 then relaxed each glass's atoms and volume at 0 K. Springs kept the hot anions from pairing. So fast a quench leaves more disorder than a real glass has, and the composition may really crystallise or unmix. VASP then calculated the cells in r²SCAN+rVV10 at one k-point, without spin. A cell counts as relaxed if no force is over 0.15 eV/Å. A learned potential proposes how the ions follow a strain or a field, and directions in which it slides are pinned. That can leave one cell's modulus a fifth too high. The moduli are Voigt's averages, an upper bound. Neighbours are counted within 1.32 times the cation's usual distance to its three nearest anions, and their means are over the cations. The mean bond length averages each kind of bond's median. The formation energy is from the elements' crystals and molecules, whose runs had their own cutoff and k-meshes, with no correction. The electrons' responses are plain r²SCAN's. The spectrum is of independent electrons on a finer mesh, with the empty bands raised by HSE06's shift. Tauc's line is fitted where α is 30,000 to 200,000 per cm, and no gap is given where it ends well below the cells' lowest transitions. The index is at 633 nm, from ε∞ in a finite field, with that spectrum's dispersion.", "check_against_measurements": {"summary": "Against measurements on dense films and bulk glasses of oxides and oxynitrides, this method's mean error, and its root-mean-square error in a change, were: density 1% low and 5% (45 cases); Young's modulus 18% low and 21% (29 cases); index 1% high and 3% (34 cases); dielectric constant κ 3% low and 37% (76 cases); Tauc gap 13% low and 23% (31 cases, and 1 with no value). Over amorphous materials of all sorts, they were 1% high and 2% for 50 bond lengths, and 1% high and 13% for 53 coordination numbers. No formation energy or thermal conductivity was compared.", "properties": {"density": {"bar": "met", "least_change_taken_as_resolved": "12%"}, "Young's modulus": {"bar": "missed, with an error in a change of 21% (23% among films), against a bar of 11% and 64% for predicting no change", "least_change_taken_as_resolved": "26%"}, "refractive index": {"bar": "missed, with an error in a change of 4.1% among films, against a bar of 3.5% and 19% for predicting no change", "least_change_taken_as_resolved": "7%"}, "dielectric constant κ": {"bar": "missed, with an error in a change of 37% (45% among films), against a bar of 15% and 90% for predicting no change", "least_change_taken_as_resolved": "57%"}, "Tauc gap": {"bar": "missed, with an error in a change of 23%, against a bar of 9% and 39% for predicting no change", "least_change_taken_as_resolved": "26%"}, "mean bond length": {"bar": "missed, with an error in a change of 2.7% among films, against a bar of 2% and 22% for predicting no change", "least_change_taken_as_resolved": "4%"}, "mean coordination number": {"bar": "missed, with an error in a change of 13% (15% among films), against a bar of 10% and 69% for predicting no change", "least_change_taken_as_resolved": "17%"}}}, "known_limit": "In the comparison with measurements, five of nine films with much La or Zr had a calculated κ of 1.6 to 1.8 times the measured one, though two of LaLuO₃ had a third too little. So a rise in κ that comes from adding either may not be real.", "density_g_per_cm3": {"mean": 6.305, "standard_error": 0.043, "cells": 6}, "youngs_modulus_gpa": {"mean": 83.196, "standard_error": 3.821, "cells": 6}, "refractive_index": {"mean": 2.329, "standard_error": 0.008, "cells": 4}, "static_dielectric_constant": {"mean": 26.696, "standard_error": 1.331, "cells": 4}, "tauc_gap_ev": {"mean": 3.112, "standard_error": 0.045, "cells": 4}, "mean_coordination": {"mean": 5.536, "standard_error": 0.048, "cells": 6}, "mean_bond_length_angstrom": {"mean": 2.38, "standard_error": 0.006, "cells": 6}, "formation_energy_ev_per_atom": {"mean": -2.695, "standard_error": 0.007, "cells": 6}, "reuss_lower_bound_on_youngs_modulus_gpa": 74.437, "neighbours": {"Al": {"N": {"number": 2.205, "median_distance_angstrom": 1.872}, "O": {"number": 1.795, "median_distance_angstrom": 1.801}}, "Hf": {"N": {"number": 2.912, "median_distance_angstrom": 2.072}, "O": {"number": 2.0, "median_distance_angstrom": 2.107}}, "La": {"N": {"number": 2.335, "median_distance_angstrom": 2.527}, "O": {"number": 3.633, "median_distance_angstrom": 2.48}}, "N": {"Al": {"number": 0.619, "median_distance_angstrom": 1.872}, "Hf": {"number": 0.712, "median_distance_angstrom": 2.072}, "La": {"number": 3.158, "median_distance_angstrom": 2.527}}, "O": {"Al": {"number": 0.35, "median_distance_angstrom": 1.801}, "Hf": {"number": 0.34, "median_distance_angstrom": 2.107}, "La": {"number": 3.415, "median_distance_angstrom": 2.48}}}, "spectrum": {"note": "Near and below the gap it includes the defect states that so fast a quench leaves.", "photon_energy_ev": [2.1, 2.6, 3.1, 3.6, 4.1, 4.6, 5.1, 5.6, 6.1], "epsilon_2": [0.0, 0.0, 0.05, 0.489, 1.636, 2.785, 4.02, 4.808, 4.921]}, "notes_on_the_results": {"remarks": ["HSE06's highest filled and lowest empty levels at Γ, which may be a defect's, lie 2.85, 2.90, 3.13, 2.81 eV apart in the cells. It puts the six levels on each side of the gap 0.78 eV further apart, on average, than r²SCAN does.", "Tauc's line is fitted to the cells' mean r²SCAN spectrum of independent electrons, raised by that much, where α is 30,000 to 200,000 cm⁻¹. α first reaches 10,000 cm⁻¹ at 3.30 eV and 100,000 cm⁻¹ at 4.00 eV.", "The cells' own indices are 2.308, 2.340, 2.325, 2.341, and those cells' mean density is 6.335 g/cm³."]}, "run_times": ["melt and quench on the learned potential PET-MAD-S 1.6 (with VASP's single points, to correct its pressure), 6 runs (99 to 101 atoms): 3,905 to 7,721 s each on 4 vCPUs (AMD EPYC, Intel Xeon).", "r²SCAN+rVV10 relaxation in VASP, 6 runs (99 to 101 atoms): 822 to 2,454 s each on 16 vCPUs (AMD EPYC, Intel Xeon).", "r²SCAN response to a field in VASP, 4 runs (99 to 101 atoms): 2,985 to 4,567 s each on 16 vCPUs (AMD EPYC).", "r²SCAN+rVV10 force constants in VASP, 4 runs (99 to 101 atoms): 1,117 to 1,719 s each on 16 vCPUs (AMD EPYC, Intel Xeon).", "r²SCAN+rVV10 elastic constants in VASP, 6 runs (99 to 101 atoms): 1,943 to 7,980 s each on 16 vCPUs (AMD EPYC, Intel Xeon).", "HSE06 levels in VASP, 4 runs (99 to 101 atoms): 352 to 664 s each on 16 vCPUs (AMD EPYC).", "r²SCAN optical spectrum in VASP, 4 runs (99 to 101 atoms): 1,613 to 1,920 s each on 16 vCPUs (AMD EPYC, Intel Xeon).", "r²SCAN response to a field in VASP (again, by damped steps, as the Born charges had missed their sum rule) (101 atoms): 4,726 s on 16 vCPUs (AMD EPYC)."]}